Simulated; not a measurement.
{"series": "Ions by the loss of F from CFCl2X, in the gas", "what_changes": "the ligand X", "about": "These values are gathered from the members' own records, and the series may have further members that aren't given here. A pair of members is compared in the methods that have both. The methods disagree on it if two put it in opposite orders, each by more than any stated margin, and it's otherwise too close to tell if one is within that margin. Signs are counted likewise. A percentage is null where the mean size is within the margin. Agreement between methods doesn't show that they're right.", "quantities": [{"quantity": "the threshold at 0 K of dissociative attachment, with the electron on what is lost, in eV", "methods_and_checks": ["A threshold is the least energy that an electron has to bring for the parts at rest, with no barrier or resonance calculated, and a negative one means that the step gives out energy. Single points in PySCF, in a triple-zeta basis with diffuse functions (quadruple zeta for CCSD(T)), on ωB97X-D3(BJ) structures, with a shared spin–orbit shift and, unless the value is vertical, zero-point energy. A member may never have been made. Each ion has the lowest form that any start reached. Other isomers weren't searched for, and may lie lower. Thresholds of attachment aren't checked against measurements."], "members": [{"member": "e⁻ + CHFCl2 → CHCl2 + F⁻ (X = H)", "ωB97M-V": 1.31, "PBE0-D3(BJ)": 1.26, "r²SCAN-D4": 1.19, "B2GP-PLYP-D3(BJ)": 1.17, "CCSD(T)": 1.28}, {"member": "e⁻ + CFCl2Br → CCl2Br + F⁻ (X = Br)", "ωB97M-V": 1.18, "PBE0-D3(BJ)": 1.08, "r²SCAN-D4": 1.05, "B2GP-PLYP-D3(BJ)": 1.01, "CCSD(T)": 1.13}, {"member": "e⁻ + CFCl2I → CCl2I + F⁻ (X = I)", "ωB97M-V": 1.12, "PBE0-D3(BJ)": 1.02, "r²SCAN-D4": 0.99, "B2GP-PLYP-D3(BJ)": 0.94, "CCSD(T)": 1.05}], "agreement": {"margin": 0.05, "all methods": {"on_each_member's_sign": {"agree": 3, "disagree": 0}, "on_each_pair's_order": {"agree": 3, "disagree": 0}}, "PBE0-D3(BJ) against ωB97M-V": {"on_each_member's_sign": {"agree": 3, "disagree": 0}, "on_each_pair's_order": {"agree": 3, "disagree": 0}, "mean_difference": -0.0833, "mean_absolute_difference_as_percent_of_the_mean_size": 6.9, "mean_absolute_difference_in_changes_between_members_as_percent_of_their_mean_size": 26.3}, "r²SCAN-D4 against ωB97M-V": {"on_each_member's_sign": {"agree": 3, "disagree": 0}, "on_each_pair's_order": {"agree": 3, "disagree": 0}, "mean_difference": -0.127, "mean_absolute_difference_as_percent_of_the_mean_size": 10.5, "mean_absolute_difference_in_changes_between_members_as_percent_of_their_mean_size": 5.3}, "B2GP-PLYP-D3(BJ) against ωB97M-V": {"on_each_member's_sign": {"agree": 3, "disagree": 0}, "on_each_pair's_order": {"agree": 3, "disagree": 0}, "mean_difference": -0.163, "mean_absolute_difference_as_percent_of_the_mean_size": 13.6, "mean_absolute_difference_in_changes_between_members_as_percent_of_their_mean_size": 21.1}, "CCSD(T) against ωB97M-V": {"on_each_member's_sign": {"agree": 3, "disagree": 0}, "on_each_pair's_order": {"agree": 3, "disagree": 0}, "mean_difference": -0.05, "mean_absolute_difference_as_percent_of_the_mean_size": 4.2, "mean_absolute_difference_in_changes_between_members_as_percent_of_their_mean_size": 21.1}}}, {"quantity": "the threshold at 0 K of dissociative ionisation, in eV", "methods_and_checks": ["A threshold is the least energy that an electron has to bring for the parts at rest, with no barrier or resonance calculated, and a negative one means that the step gives out energy. Single points in PySCF, in a triple-zeta basis with diffuse functions (quadruple zeta for CCSD(T)), on ωB97X-D3(BJ) structures, with a shared spin–orbit shift and, unless the value is vertical, zero-point energy. A member may never have been made. Each ion has the lowest form that any start reached. Other isomers weren't searched for, and may lie lower. The check that follows covers only the members that are marked as within it. On 16 measured thresholds of dissociative ionisation (of halomethanes, three hydrides and three carbonyls), ωB97M-V is off by a mean of 0.25 eV (2.1%), which passes the limit of 3% that was set beforehand, as do its trends."], "members": [{"member": "e⁻ + CFCl2Br → CCl2Br⁺ + F + 2 e⁻ (X = Br)", "note": "It's within the check.", "ωB97M-V": 12.43, "PBE0-D3(BJ)": 12.29, "r²SCAN-D4": 12.29, "B2GP-PLYP-D3(BJ)": 12.27, "CCSD(T)": 12.45}, {"member": "e⁻ + CFCl2I → CCl2I⁺ + F + 2 e⁻ (X = I)", "note": "It's within the check.", "ωB97M-V": 12.24, "PBE0-D3(BJ)": 12.08, "r²SCAN-D4": 12.07, "B2GP-PLYP-D3(BJ)": 12.04, "CCSD(T)": 12.21}], "agreement": {"margin": 0.05, "all methods": {"on_each_member's_sign": {"agree": 2, "disagree": 0}, "on_each_pair's_order": {"agree": 1, "disagree": 0}}, "PBE0-D3(BJ) against ωB97M-V": {"on_each_member's_sign": {"agree": 2, "disagree": 0}, "on_each_pair's_order": {"agree": 1, "disagree": 0}, "mean_difference": -0.15, "mean_absolute_difference_as_percent_of_the_mean_size": 1.2, "mean_absolute_difference_in_changes_between_members_as_percent_of_their_mean_size": 10.5}, "r²SCAN-D4 against ωB97M-V": {"on_each_member's_sign": {"agree": 2, "disagree": 0}, "on_each_pair's_order": {"agree": 1, "disagree": 0}, "mean_difference": -0.155, "mean_absolute_difference_as_percent_of_the_mean_size": 1.3, "mean_absolute_difference_in_changes_between_members_as_percent_of_their_mean_size": 15.8}, "B2GP-PLYP-D3(BJ) against ωB97M-V": {"on_each_member's_sign": {"agree": 2, "disagree": 0}, "on_each_pair's_order": {"agree": 1, "disagree": 0}, "mean_difference": -0.18, "mean_absolute_difference_as_percent_of_the_mean_size": 1.5, "mean_absolute_difference_in_changes_between_members_as_percent_of_their_mean_size": 21.1}, "CCSD(T) against ωB97M-V": {"on_each_member's_sign": {"agree": 2, "disagree": 0}, "on_each_pair's_order": {"agree": 1, "disagree": 0}, "mean_difference": -0.005, "mean_absolute_difference_as_percent_of_the_mean_size": 0.2, "mean_absolute_difference_in_changes_between_members_as_percent_of_their_mean_size": 26.3}}}, {"quantity": "the threshold at 0 K of dissociative attachment, with the electron on what remains, in eV", "methods_and_checks": ["A threshold is the least energy that an electron has to bring for the parts at rest, with no barrier or resonance calculated, and a negative one means that the step gives out energy. Single points in PySCF, in a triple-zeta basis with diffuse functions (quadruple zeta for CCSD(T)), on ωB97X-D3(BJ) structures, with a shared spin–orbit shift and, unless the value is vertical, zero-point energy. A member may never have been made. Each ion has the lowest form that any start reached. Other isomers weren't searched for, and may lie lower. Thresholds of attachment aren't checked against measurements."], "members": [{"member": "e⁻ + CFCl2Br → CCl2Br⁻ + F (X = Br)", "ωB97M-V": 2.42, "PBE0-D3(BJ)": 2.36, "r²SCAN-D4": 2.31, "B2GP-PLYP-D3(BJ)": 2.31, "CCSD(T)": 2.28}, {"member": "e⁻ + CFCl2I → CCl2I⁻ + F (X = I)", "ωB97M-V": 2.31, "PBE0-D3(BJ)": 2.23, "r²SCAN-D4": 2.16, "B2GP-PLYP-D3(BJ)": 2.19, "CCSD(T)": 2.16}], "agreement": {"margin": 0.05, "all methods": {"on_each_member's_sign": {"agree": 2, "disagree": 0}, "on_each_pair's_order": {"agree": 1, "disagree": 0}}, "PBE0-D3(BJ) against ωB97M-V": {"on_each_member's_sign": {"agree": 2, "disagree": 0}, "on_each_pair's_order": {"agree": 1, "disagree": 0}, "mean_difference": -0.07, "mean_absolute_difference_as_percent_of_the_mean_size": 3.0, "mean_absolute_difference_in_changes_between_members_as_percent_of_their_mean_size": 18.2}, "r²SCAN-D4 against ωB97M-V": {"on_each_member's_sign": {"agree": 2, "disagree": 0}, "on_each_pair's_order": {"agree": 1, "disagree": 0}, "mean_difference": -0.13, "mean_absolute_difference_as_percent_of_the_mean_size": 5.5, "mean_absolute_difference_in_changes_between_members_as_percent_of_their_mean_size": 36.4}, "B2GP-PLYP-D3(BJ) against ωB97M-V": {"on_each_member's_sign": {"agree": 2, "disagree": 0}, "on_each_pair's_order": {"agree": 1, "disagree": 0}, "mean_difference": -0.115, "mean_absolute_difference_as_percent_of_the_mean_size": 4.9, "mean_absolute_difference_in_changes_between_members_as_percent_of_their_mean_size": 9.1}, "CCSD(T) against ωB97M-V": {"on_each_member's_sign": {"agree": 2, "disagree": 0}, "on_each_pair's_order": {"agree": 1, "disagree": 0}, "mean_difference": -0.145, "mean_absolute_difference_as_percent_of_the_mean_size": 6.1, "mean_absolute_difference_in_changes_between_members_as_percent_of_their_mean_size": 9.1}}}]}